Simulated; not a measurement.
{"formula": "FeSi", "space_group": "P2_13", "property": "the optical frequencies, with the atoms that move in each", "method": {"name": "lattice dynamics at Γ, starting from the crystal as relaxed in r²SCAN+D4", "program": "our DFT code", "run_in": "r²SCAN+D4", "as_run": ["Our DFT code calculated the vibrations at Γ from displacements in r²SCAN+D4, for the relaxed crystal, in its magnetic order and averaged over that order's domains."], "in_general": "The harmonic frequencies at the zone centre of the primitive cell are calculated in the ground state's own method and magnetic order, for a metal or an insulator. They leave out the longitudinal shift, anharmonicity and the rest of the zone, so they can't show that a crystal is stable. Against 15 or more crystals' measurements, r²SCAN's and HSE06's highest frequency was typically 2 or 3% off, more if soft. Our DFT code gives the force constants, or VASP the forces on displaced atoms, from which our own scripts take them. The scripts impose the crystal's symmetry and the acoustic sum rule, and find the modes."}, "notes": ["Our DFT code calculated the vibrations at Γ from displacements in r²SCAN+D4, for the relaxed crystal, in its magnetic order and averaged over that order's domains."], "structure": {"cell": {"a": 4.391}, "sites": [["Fe", "4a", 0.113, 0.113, 0.113], ["Si", "4a", 0.4087, 0.4087, 0.4087]], "relaxed_in": "r²SCAN+D4", "starting_structure": "a calculated one from the Materials Project"}, "values": {"lowest_optical_vibration_at_Γ_in_cm⁻¹": 229, "highest_vibration_at_Γ_without_the_longitudinal_shift_in_cm⁻¹": 490}, "notes_on_the_results": {"notes": ["Optical vibrations at Γ in cm⁻¹, each with the element that has the largest share of its kinetic energy: 229 (×2, 56% Fe), 264 (98% Fe), 268 (×3, 61% Fe), 317 (×3, 70% Fe), 364 (×2, 56% Si), 367 (×3, 51% Fe), 380 (×3, 66% Si), 425 (98% Si), 490 (×3, 82% Si). In a polar crystal these are the transverse frequencies.", "Each element's frequency in cm⁻¹, if one of its atoms moved in every primitive cell, all in step, with the other atoms held, as a root mean square over sites and directions: Fe 299 and Si 368. The root mean square of all the frequencies at Γ, with the three acoustic ones as zero, is 335 cm⁻¹."]}, "run_times": {"this_calculation": ["Our DFT code, r²SCAN+D4 finite-difference Γ-point phonons with their ground state (8 atoms, 432 k-points, spin-polarised): 50 min on 16 vCPUs (AMD EPYC)."]}}